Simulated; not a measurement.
{"formula": "Pt2GeO6", "space_group": "C2/m", "property": "lattice thermal conductivity", "of": {"temperature_K": 300}, "method": {"name": "the phonons' Boltzmann equation with three-phonon, four-phonon and isotope scattering, and wave-like tunnelling between branches, on forces from r²SCAN+rVV10", "program": "The DFT code, phono3py 4.13 and FourPhonon 1.3, with our own scripts for the force constants", "known_error": "In our test of r²SCAN+rVV10 near 300 K on 14 crystals of layers or chains, and none of molecules, it was typically a factor of 1.4 from the measured value, and mostly too high."}, "notes": ["The conductivity is a mean over directions, for the perfect lattice as it is at 0 K, whether or not that survives to this temperature.", "The force constants were fitted to the forces in 158 randomly displaced supercells, with Born charges found by perturbation theory with r²SCAN.", "Across weak bonds the value is the least sure: in three layered crystals, other random supercells moved it by 11 to 24%, and the ratio of the best direction to the worst by up to 37%.", "The strongest bonds set the cubic forces' share, which says little of a loosely held atom.", "The carriers' medians are weighted by the heat that each mode carries, and that of the free path needn't be the product of the other two. These medians follow whichever modes still carry the heat, so more scattering can raise them.", "The carriers' speed along a direction is only its part that way, and the figures that name no direction are of the mean.", "Branches are counted from the lowest at each wavevector.", "The phonons' mesh has 810 wavevectors, and a listed mode's share of the heat is that of all its equivalent wavevectors together. The modes nearest Γ also stand for the longer waves that the mesh misses, so their shares, and those of the lowest frequencies, depend on the mesh.", "The grains' walls are taken to scatter every phonon. The values by axis within one grain include tunnelling.", "The crystal is taken as perfectly ordered, and any mixing of its elements on one kind of site, as in a solid solution, would usually lower the conductivity, and greatly if their masses differ widely.", "Wavevectors q are in the reciprocal axes of the conventional cell.", "The values leave out spin–orbit coupling.", "The remaining notes are on the crystal's structure and ground state.", "In our tests on compounds of Rh, Ir, Pd, Pt or Au with oxygen or a halogen, the gap in r²SCAN+rVV10 was typically 30 to 50% narrower than HSE06's, which may itself be too wide."], "structure": {"cell": {"a": 12.246, "b": 3.026, "c": 5.577, "beta": 95.34}, "sites": [["Pt", "4i", 0.3368, 0, 0.6712], ["Ge", "2a", 0, 0, 0], ["O", "4i", 0.1535, 0, 0.089], ["O", "4i", 0.1731, 0, 0.568], ["O", "4i", 0.4984, 0, 0.7755]], "relaxed_in": "r²SCAN+rVV10", "starting_structure": "a calculated one from the Alexandria database"}, "values": {"conductivity_W_per_m_K": 63, "conductivity_by_axis_W_per_m_K": {"a": 41, "b": 110, "c": 33}, "principal_conductivities_W_per_m_K": [3.4, 77, 110], "isotopically_pure_conductivity_W_per_m_K": 65, "conductivity_in_100_nm_grains_W_per_m_K": 26, "conductivity_by_axis_within_one_100_nm_grain_W_per_m_K": {"a": 15, "b": 49, "c": 12}, "frequency_below_which_heat_is_carried_in_100_nm_grains_cm-1": {"50%": 112, "90%": 225}, "percent_of_heat_by_the_lowest_three_branches_in_100_nm_grains": 53, "lattice_thermal_diffusivity_mm2_per_s": 25, "isochoric_heat_capacity_MJ_per_m3_K": 2.52, "heat_carriers": {"median_free_path_nm": 130, "median_speed_km_per_s": 3.8, "median_lifetime_ps": 32, "percent_of_heat_capacity_that_carries_half_the_heat": 2.8}, "heat_carriers_along_the_best_direction": {"median_speed_km_per_s": 3.2, "median_lifetime_ps": 28, "percent_of_heat_capacity_that_carries_half_the_heat": 2.9}, "heat_carriers_along_the_worst_direction": {"median_speed_km_per_s": 1.3, "median_lifetime_ps": 51, "percent_of_heat_capacity_that_carries_half_the_heat": 0.35}, "frequency_below_which_heat_is_carried_cm-1": {"50%": 83, "90%": 188}, "percent_of_heat_by_frequency_cm-1": {"0 to 50": 25, "50 to 75": 21, "75 to 100": 16, "100 to 125": 11, "125 to 150": 8, "150 to 175": 4, "175 to 200": 7, "200 to 225": 3, "over 225": 5}, "percent_of_heat_by_branch": {"1": 17, "2": 23, "3": 30, "4": 11, "5": 8, "6": 4, "7 to 27": 7}, "modes_that_carry_the_most_heat": [{"branch": 3, "at": "q = (0, 0, 1/9)", "equivalent_wavevectors": 2, "frequency_cm-1": 33, "speed_km_per_s": 6.7, "lifetime_ps": 320, "percent_of_heat": 3.9}, {"branch": 3, "at": "q = (1/3, 0, 0)", "equivalent_wavevectors": 2, "frequency_cm-1": 49, "speed_km_per_s": 6.7, "lifetime_ps": 160, "percent_of_heat": 3.0}, {"branch": 3, "at": "q = (0, 1/15, 0)", "equivalent_wavevectors": 2, "frequency_cm-1": 47, "speed_km_per_s": 6.3, "lifetime_ps": 180, "percent_of_heat": 2.3}, {"branch": 2, "at": "q = (0, 1/15, 1/9)", "equivalent_wavevectors": 4, "frequency_cm-1": 37, "speed_km_per_s": 4.0, "lifetime_ps": 230, "percent_of_heat": 2.0}, {"branch": 2, "at": "q = (1/3, 1/15, 0)", "equivalent_wavevectors": 4, "frequency_cm-1": 42, "speed_km_per_s": 4.0, "lifetime_ps": 190, "percent_of_heat": 1.9}, {"branch": 3, "at": "q = (1/3, 1/15, −1/9)", "equivalent_wavevectors": 4, "frequency_cm-1": 53, "speed_km_per_s": 6.1, "lifetime_ps": 89, "percent_of_heat": 1.8}, {"branch": 3, "at": "q = (0, 1/15, 1/9)", "equivalent_wavevectors": 4, "frequency_cm-1": 57, "speed_km_per_s": 6.4, "lifetime_ps": 61, "percent_of_heat": 1.3}, {"branch": 3, "at": "q = (1/3, 1/15, 0)", "equivalent_wavevectors": 4, "frequency_cm-1": 69, "speed_km_per_s": 6.4, "lifetime_ps": 52, "percent_of_heat": 1.3}], "heat_capacity_weighted_anharmonic_linewidth_percent_of_frequency": 0.65, "cubic_forces_at_classical_thermal_displacements_percent_of_harmonic": 12, "four_phonon_percent_of_heat_carrying_phonons_scattering": 3, "tunnelling_percent_of_conductivity": 0}, "ground_state": {"method": "r²SCAN+rVV10", "program": "dft", "energy_above_hull_meV_per_atom": 107, "magnetic_order": "none"}, "notes_on_the_results": {"notes": ["The direction of the lowest principal value lies 39° from c.", "The conductivity would be 4% higher without four-phonon scattering, and 14% lower in the relaxation-time approximation.", "Our own correction for the longest sound waves, which phono3py's mesh samples poorly, gives 9% of the conductivity.", "By the fitted force constants, the lowest optical mode at Γ is 110 cm⁻¹, with 88% of its kinetic energy on Pt and 12% on O; and the lowest mode of the waves that double the cell, at q = (1, 0, 1/2), is 33 cm⁻¹, with 70% of its kinetic energy on Pt, 17% on O and 13% on Ge. Under 40 cm⁻¹ the fit can be off by tens of cm⁻¹, and can hide a weak instability. A mode can be low because its atoms are heavy, so these shares needn't show which atom is held most loosely.", "A separate calculation of its harmonic spectrum, by frozen waves, found no imaginary mode at its own wavevectors."]}, "run_times": {"this_property": ["Drawing of randomly displaced supercells: 2 s on 4 vCPUs (AMD EPYC).", "r²SCAN+rVV10 single point, 132 runs: from 4 s (27 atoms, 24 k-points) to 18 s (45 atoms, 3×3×3 k-mesh) on 16 vCPUs (AMD EPYC), summing to 23 min.", "r²SCAN+rVV10 single point, 30 runs: from 13 s (27 atoms, 18 k-points) to 19 s (36 atoms, 12 k-points) on 4 vCPUs (AMD EPYC), summing to 7.4 min.", "r²SCAN DFPT permittivity and Born charges with their ground state (9 atoms, 162 k-points, further k-points of its own for the field's response): 10 s on 16 vCPUs (AMD EPYC).", "phono3py and FourPhonon, phonon Boltzmann transport with three-phonon scattering and randomly sampled four-phonon processes, after a fit of force constants to given forces (9 atoms, 810 three-phonon q-points): 5.5 min on 16 vCPUs (AMD EPYC).", "Together these used 8.1 vCPU-hours."]}}